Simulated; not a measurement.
{"title": "A matched pair for the selective deposition of Mo: MoO₂Cl₂, with BuSH as the inhibitor, on Mo(110) and on AlN", "precursor": "MoO₂Cl₂ [dichlorodioxomolybdenum]", "inhibitor": "BuSH [butanethiol]", "co-reactant": "H₂ [hydrogen]", "series": ["Selective deposition: MoO₂Cl₂ [dichlorodioxomolybdenum], after each inhibitor, on two surfaces. The first is bare Mo(110), and the second is AlN(0001), with NH₂ on three in four of the top Al atoms and NH₃ on the rest", "Selective deposition: MoO₂Cl₂ [dichlorodioxomolybdenum], after BuSH [butanethiol], on two surfaces. The first is bare Mo(110), and the second is each member in turn"], "method": "Plane-wave PAW DFT, on periodic slabs. Learned potentials quenched any glass and proposed the poses and paths, and r²SCAN+rVV10 refined the lowest, so it gives the structures, bond lengths and charges. The other functionals' energies are single points on those structures, with hybrids only where the slab has a gap. A lower pose or path may exist, and only a few sorts of first reaction were searched. On a layer those were up to three sorts at what is left of the surface, and one attack on the inhibitor.", "known_errors": "Such calculations failed our test of whether they predict a measured selectivity. A kinetic rule, which we fixed beforehand, turned their energies into a call of growth on one surface, on the other, or with no selectivity. It was right for 22 of 50 published cases (44%), where always saying “no selectivity” is right for 25. Of the 25 selective cases it got 6 and had 3 backwards, and it called 9 of the other 25 selective. Where all the functionals agreed it was right for 19 of 38. On 24 further cases it got 11, as does that same guess. This tests the slabs, the energies and that rule together, and says nothing of any one energy's accuracy. The simpler comparisons of rates that are given here weren't tested themselves, and neither they nor the methods' agreement should be read as a forecast of whether or where a film grows. Each surface is one small, ideal patch, which is taken to stay as it is. A rate is that of the most reactive site that was found, however scarce, so a face with few such sites can seem as reactive as one with many. Steps, grain boundaries, dirt, later reactions, the precursor's decomposition in the gas and the growth of nuclei are left out, so a ratio of first steps' rates isn't a film's selectivity. This method's transition states missed our check against measurements: r²SCAN+rVV10 put 18 of 19, mostly of small molecules on silicon and metals, lower against the gas than experiments do, and was off by 0.38 eV on average (76% of their mean size, or 3.7 decades in a rate at 250 °C), and rev-vdW-DF2 by 0.30 eV (59%). A second check judged r²SCAN+rVV10's mean errors by pass marks that we fixed beforehand. Its measurements are mostly of small molecules, and its desorptions mostly of weakly bound ones, near 200 K. The 55 free-energy barriers to desorption from metals were 22% off, mostly too high, which passes, but is no better than guessing one value for all (rev-vdW-DF2 was 30% off, mostly too low, and misses). Without Au and Ag r²SCAN+rVV10's error is 32%, which would miss. The 31 on bare oxides and graphite were 18% off, which passes (rev-vdW-DF2 was 29% off, and misses). The 20 prefactors of desorption were 1.5 decades off, mostly too high, which only just passes, but is no better than guessing one value for all. The 16 free-energy barriers to a first reaction on metals were 26% off, mostly too low, which misses (rev-vdW-DF2 was 26% off, mostly too low, and misses). The 14 free-energy barriers to a layer's decomposition on metals were 51% off, mostly too high, which misses, and is no better than guessing one value for all (rev-vdW-DF2 was 50% off, and misses). The worst was four times too high, in a perfect layer that left its fragments no free site, and 3 more layers gave no value. The 10 chances that a precursor reacts at a collision were 4.2 decades off, too high in 8, which misses, and is no better than guessing one value for all (rev-vdW-DF2 was 4.0 decades off, too high in 8, and misses). About half of those references are our estimates from the dose that saturates a face, whereas the calculation is for its best site. The 12 chances that H₂ or CH₄ reacts at a collision with a metal were 1.6 decades off, too high in 12, which passes (rev-vdW-DF2 was 1.0 decades off, too high in 10, and passes). The 43 full layers' densities were 27% off, which misses. On metals the outcome was right for 42 of 43 molecules that react on heating, and 18 of 27 that leave whole, which misses. Another 5 of its slowest cases hadn't ended. No rate was checked for a precursor of Mo, Ru or Hf, on a native oxide, or for any precursor on a layer.", "definitions": "Energies are electronic ones, in eV, with no zero-point term. A binding energy, a top and a reaction energy count from the surface and the molecule apart, and are negative where they lie lower. A reaction's top is its highest saddle, or what stands in for one, and its products may lie higher still. Its barrier is that top above the whole molecule's bound state, as it's given. No barrier was searched between that state and the gas or a path's start, so the desorption barrier is taken as the binding's size. A reaction's values are those of the site where its path was followed, and its product may lie lower at another. A table of the fastest reaction's rates takes each method's own fastest at each temperature. Where an earlier saddle is given, though, it does lie between the gas and the bound state, and the top is the highest after it. But on a layer each reaction's way in from the gas was followed too, and gives the top where it's the harder step. A layer's loss counts from the intact layer, with any co-reactant apart. It's that of one of the better-held molecules, so a weaker one may go sooner, and the last ones later. A method that has no value for it is given r²SCAN+rVV10's in the fates. Those and the uptakes are a freshly dosed layer's, before any co-reactant. A star marks what is bound to the surface, and ·H a molecule or ligand that has taken up a hydrogen.", "rates": {"about": "Rates are by transition-state theory, from each named method's energies on r²SCAN+rVV10's structures, with a value for each temperature. The spread is the range of the methods' logarithms. rev-vdW-DF2 and optB88-vdW are close kin, so their agreement shows little. Gases are ideal, with their translation, rigid rotation, symmetry number and spin. Calculated vibrations are r²SCAN+rVV10's harmonic ones, of the whole molecule and of the surface's light atoms that it engages. A small imaginary one counts as real, and any under 50 cm⁻¹ is raised to that. Vibrations from the clean face are r²SCAN+rVV10's harmonic ones for the same sort of state without the inhibitor, so they leave out any entropy that crowding takes. Estimated vibrations come from a rule of ours, which turns a gas's rigid motions into soft vibrations and is fitted to calculated ones, so their prefactors are only typical ones. On 919 calculated states, most of them outside that fit, it misses the free energy's thermal part by 12% on average (about 13-fold in a rate at 280 °C), and by far more with bulky ligands, so it's shifted to match a like calculated state where there is one. Every site is taken to cover 0.2 nm², to match the calculated one, to ignore its neighbours and to trap each molecule that strikes it while it's empty. Desorption follows from that by detailed balance. Where an earlier saddle lies between the gas and the bound molecule, desorption has to cross that too. “At once” marks a constant over kT/h, about 10¹³ s⁻¹, where this theory fails and no spread is given. A reaction's rate is how fast an unreacted site is converted for good, if that were its only reaction. A product can fall back until its by-product leaves, or until a further step uses it up, which is assumed to take a second. Only the time that a site spends unreacted is counted, unless a reaction's note says otherwise, so a rate can exceed that step's. A reaction with no barrier, whose product lies below the bound molecule, is taken straight from the gas, with no wait as that molecule, so its rate is an upper limit. A layer's group that leaves as a molecule counts as lost only once it's in the gas. An H atom that splits off an arriving molecule on a metal is assumed not to return. The rate includes the wait for a molecule, so it can't exceed the collisions, and methods that all reach that limit may still differ on the barrier. Tunnelling, other conformers and a weakly bound molecule's free gliding are left out, so the spread isn't the whole error. These are single steps on an ideal face, and not rates of growth.", "celsius": [250, 400, 550], "pressures_Pa": {"precursor": 10, "inhibitor": 100, "co-reactant": 100}}, "surfaces": {"Mo(110)": {"is": "bare Mo(110)", "work_function_eV": {"r²SCAN+rVV10": 4.74}}, "AlN": {"is": "AlN(0001), with NH₂ on three in four of the top Al atoms and NH₃ on the rest", "note": "The slab is undoped, so the field of the crystal's spontaneous polarisation isn't screened by carriers. Its lowest empty level lies at its back, which narrows its gap and can take an adsorbate's electron.", "slab's_band_edges_from_the_vacuum_eV": {"r²SCAN+rVV10": {"highest_filled": -5.23, "lowest_empty": -2.35}, "HSE06-D3(BJ)": {"highest_filled": -5.87, "lowest_empty": -2.41}}}}, "precursor_on_the_clean_surfaces": {"Mo(110)": {"cell": "1.12 nm², 64 atoms before the gas, 3×3 k-points and 540 eV", "doubts": ["Some of these results are doubtful; see the notes after them."], "whole_molecule": {"held_by": "4 bonds between its Mo and the face's Mo, 4 bonds between its O and the face's Mo and 5 bonds between its Cl and the face's Mo", "shortest_distances_Å": {"its Mo to the face's Mo": 2.39, "its O to the face's Mo": 1.91, "its Cl to the face's Mo": 2.51}, "its_most_stretched_bond": "Mo–Cl, by 27%", "bader_charge_of_the_bound_molecule_e": -2.42, "binding_energy_eV": {"r²SCAN+rVV10": -5.06, "rev-vdW-DF2": -4.54, "optB88-vdW": -4.52, "spread": "0.54 eV (11%)"}, "vibrations": "calculated", "desorption": {"log10_prefactor_per_second_at_400_C": 17.6, "log10_rate_constant_per_second": {"r²SCAN+rVV10": [-30.1, -19.5, -12.7], "rev-vdW-DF2": [-25.1, -15.5, -9.5], "optB88-vdW": [-24.9, -15.4, -9.4], "spread": [5.2, 4.1, 3.3]}}}, "fastest_reaction_by_r²SCAN+rVV10_at_400_C": {"equation": "MoO₂Cl₂ → MoO₂Cl* + Cl*", "doubts": ["Some of these results are doubtful; see the notes after them."], "sort": "scission of its Mo–Cl bond", "bader_charge_of_the_gas's_atoms_at_its_end_e": -2.71, "vibrations": "calculated", "notes_on_the_results": {"doubts": ["No barrier was found on the path to its product, so its rate is an upper limit.", "Its reaction energy is that of a lower form of the product, to which no way was calculated."]}}, "other_reactions": [{"equation": "MoO₂Cl₂ → MoOCl* + O* + Cl*, in which further bonds part too", "doubts": ["Some of these results are doubtful; see the notes after them."], "notes_on_the_results": {"doubts": ["Another proposed path, which might be lower, came to nothing in DFT.", "One of its bonds parts where no saddle was located, so its saddle is that of another stage.", "Bonds other than its own changed too, and the energies include that."]}}], "notes_on_the_results": {"doubts": ["The bound molecule has a bond far longer than in the gas (Mo–Cl, by 27%), so it's only loosely called whole.", "The single point of the bound molecule has a force of 0.18 eV/Å, where the run that made its structure had 0.02. That run had no spin, and the single point has moments."]}}, "AlN": {"cell": "1.00 nm², 144 atoms before the gas, 1×1 k-points and 540 eV", "doubts": ["Some of these results are doubtful; see the notes after them."], "whole_molecule": {"held_by": "1 bond between its Mo and the face's N, 3 hydrogen bonds between its O and the face's H and 3 hydrogen bonds between its Cl and the face's H", "shortest_distances_Å": {"its Mo to the face's N": 1.78, "its O to the face's H": 1.53, "its Cl to the face's H": 2.18}, "its_most_stretched_bond": "Mo–Cl, by 15%", "bader_charge_of_the_bound_molecule_e": -0.87, "binding_energy_eV": {"r²SCAN+rVV10": -0.87, "rev-vdW-DF2": -0.64, "optB88-vdW": -0.75, "HSE06-D3(BJ)": -1.11, "ωB97M-V": -0.66, "spread": "0.47 eV (54%)"}, "vibrations": "calculated and estimated", "desorption": {"log10_prefactor_per_second_at_400_C": 13.4, "log10_rate_constant_per_second": {"r²SCAN+rVV10": [9.6, 10.4, 11.0], "rev-vdW-DF2": [9.9, 10.7, 11.2], "optB88-vdW": [9.8, 10.6, 11.1], "HSE06-D3(BJ)": [8.7, 9.8, 10.5], "ωB97M-V": [8.6, 9.7, 10.3], "spread": [1.3, 1.0, 0.9]}}}, "fastest_reaction_by_r²SCAN+rVV10_at_400_C": {"equation": "N–H* + MoO₂Cl₂ → N–MoO₂Cl* + HCl", "doubts": ["Some of these results are doubtful; see the notes after them."], "sort": "exchange of its Cl with the face's N–H", "lengths_at_its_top_Å": {"N–H, parting": 1.03, "Mo–Cl, parting": 2.46, "Mo–N, forming": 2.08}, "reaction_energy_with_the_by_product_in_the_gas_eV": {"r²SCAN+rVV10": -0.24, "rev-vdW-DF2": -0.18, "optB88-vdW": -0.26, "HSE06-D3(BJ)": -0.52, "ωB97M-V": -0.23, "spread": "0.34 eV (142%)"}, "the_same_with_the_product_settled_to_a_lower_form_which_the_rates_do_not_use_eV": {"r²SCAN+rVV10": -0.38, "rev-vdW-DF2": -0.3, "optB88-vdW": -0.39, "HSE06-D3(BJ)": -0.65, "ωB97M-V": -0.42, "spread": "0.35 eV (92%)"}, "desorption_barrier_of_the_by_product_eV": {"r²SCAN+rVV10": 0.94, "rev-vdW-DF2": 0.84, "optB88-vdW": 0.87, "HSE06-D3(BJ)": 1.0, "ωB97M-V": 0.77, "spread": "0.23 eV (24%)"}, "vibrations": "calculated", "log10_prefactor_per_second_at_400_C": 13.4, "notes_on_the_results": {"doubts": ["Its saddle is very loose, or another motion's.", "At its path's end the HCl has given its proton to another atom, so its desorption energy includes its forming again.", "A path with a saddle 0.17 eV lower was passed over, for its poorer product or its other stages."]}}, "other_reactions": [{"equation": "N–H* + MoO₂Cl₂ → N–MoOCl₂(OH)*", "doubts": ["Some of these results are doubtful; see the notes after them."], "r²SCAN+rVV10": {"earlier_saddle_on_the_way_to_the_bound_molecule_eV": -0.45, "reaction_energy_eV": -1.07}, "notes_on_the_results": {"doubts": ["At 400 °C its product mostly falls back.", "The bound molecule, or a like form of it, lies on its path, past a saddle at -0.45 eV in r²SCAN+rVV10. That saddle counts in the rate from the gas and in desorption, though another way in might be lower. The top that is given is the highest after it, and its vibrations are estimated.", "Its reaction energy is that of a lower form of the product, to which no way was calculated."]}}], "notes_on_the_results": {"doubts": ["2 of the face's protons moved to, or well towards, another atom under the bound molecule. The binding includes that, and no barrier to it was searched for."]}}}, "inhibitor_on_the_clean_surfaces": {"Mo(110)": {"cell": "1.12 nm², 64 atoms before the gas, 3×3 k-points and 510 eV", "whole_molecule": {"held_by": "2 bonds between its S and the face's Mo", "shortest_distances_Å": {"its S to the face's Mo": 2.42}, "bader_charge_of_the_bound_molecule_e": -0.24, "binding_energy_eV": {"r²SCAN+rVV10": -2.05, "rev-vdW-DF2": -1.85, "optB88-vdW": -1.84, "spread": "0.21 eV (10%)"}, "vibrations": "calculated", "desorption": {"log10_prefactor_per_second_at_400_C": 17.8, "log10_rate_constant_per_second": {"r²SCAN+rVV10": [-0.9, 3.3, 5.9], "rev-vdW-DF2": [1.0, 4.8, 7.1], "optB88-vdW": [1.1, 4.9, 7.2], "spread": [2.0, 1.6, 1.3]}}}, "fastest_reaction_by_r²SCAN+rVV10_at_400_C": {"equation": "BuSH → C₄H₉S* + H*", "sort": "a reaction in which its S–H bond parts", "lengths_at_its_top_Å": {"S–H, parting": 1.41}, "bader_charge_of_the_gas's_atoms_at_its_end_e": -1.1, "vibrations": "calculated and estimated", "log10_prefactor_per_second_at_400_C": 12.4}, "other_reactions": [{"equation": "BuSH → SBu* + H*, by S–H scission"}, {"equation": "BuSH → C₄H₉S* + H*, by C–H scission"}]}, "AlN": {"cell": "1.00 nm², 144 atoms before the gas, 1×1 k-points and 510 eV", "whole_molecule": {"held_by": "1 hydrogen bond between its H and the face's N", "shortest_distances_Å": {"its H to the face's N": 2.36}, "bader_charge_of_the_bound_molecule_e": -0.02, "binding_energy_eV": {"r²SCAN+rVV10": -0.55, "rev-vdW-DF2": -0.48, "optB88-vdW": -0.66, "HSE06-D3(BJ)": -0.57, "ωB97M-V": -0.57, "spread": "0.18 eV (33%)"}, "vibrations": "calculated", "desorption": {"log10_rate_constant_per_second": {"r²SCAN+rVV10": [12.8, "at once", "at once"], "rev-vdW-DF2": ["at once", "at once", "at once"], "optB88-vdW": [11.8, 12.9, "at once"], "HSE06-D3(BJ)": [12.6, "at once", "at once"], "ωB97M-V": [12.5, "at once", "at once"]}}}, "fastest_reaction_by_r²SCAN+rVV10_at_400_C": {"equation": "NH₂* + BuSH → SBu* + NH₃", "doubts": ["Some of these results are doubtful; see the notes after them."], "sort": "condensation of its S–H with the face's N–H group", "lengths_at_its_top_Å": {"S–H, parting": 2.48, "H–N, forming": 1.02, "Al–S, forming": 5.35}, "reaction_energy_with_the_by_product_in_the_gas_eV": {"r²SCAN+rVV10": 0.23, "rev-vdW-DF2": 0.22, "optB88-vdW": 0.18, "HSE06-D3(BJ)": 0.03, "spread": "0.20 eV (87%)"}, "desorption_barrier_of_the_by_product_eV": {"r²SCAN+rVV10": 0.27, "rev-vdW-DF2": 0.26, "optB88-vdW": 0.32, "HSE06-D3(BJ)": 0.28, "spread": "0.06 eV (22%)"}, "vibrations": "calculated", "log10_prefactor_per_second_at_400_C": 12.9, "notes_on_the_results": {"doubts": ["Its saddle is very loose, or another motion's."]}}}}, "inhibitor_layers": {"Mo(110)": {"form": "a layer of C₄H₉S from BuSH, held by S–Mo bonds (BuSH → C₄H₉S* + ½ H₂)", "molecules_in_the_cell": 9, "molecules_per_nm2": 5.9, "height_Å": 7.8, "bonds_to_the_face": {"S–Mo": {"for_each_molecule": 3.0, "mean_Å": 2.52}}, "share_of_the_face_hidden_from_above": 1.0, "widest_opening_from_above_Å": 0.0, "widest_opening_with_one_missing_Å": 0.5, "energy_of_adding_the_first_eV": {"r²SCAN+rVV10": -3.02, "rev-vdW-DF2": -2.81, "optB88-vdW": -2.8, "spread": "0.22 eV (7%)"}, "loss_by_heat": {"equation": "C₄H₉S* → C₄H₉* + S*", "doubts": ["Some of these results are doubtful; see the notes after them."], "vibrations": "calculated and estimated", "notes_on_the_results": {"doubts": ["By r²SCAN+rVV10 at 400 °C its product mostly falls back, so its rate of crossing is an upper limit on its decomposing by this path.", "In C₄H₉S* → C₄H₉* + S* nothing was followed to the gas. Its products were reached by no joined path, and may still lie far above their lowest places. So the molecule may decompose nearly as fast as it crosses that top.", "Its reaction energy is that of a lower form of the product, to which no way was calculated.", "The layer is crowded, in that its weakest molecule gains 0.7 eV less than a lone one in r²SCAN+rVV10. Any one molecule's loss can relieve that, so a fast loss may only thin the layer."]}}, "loss_by_H₂": {"equation": "C₄H₉S* + H₂ → BuSH + H*", "doubts": ["Some of these results are doubtful; see the notes after them."], "reaction_energy_with_the_by_product_in_the_gas_eV": {"r²SCAN+rVV10": 1.88, "rev-vdW-DF2": 1.78, "optB88-vdW": 2.0, "spread": "0.22 eV (12%)"}, "vibrations": "calculated", "log10_rate_per_molecule_per_second": {"r²SCAN+rVV10": [-10.2, -4.6, -2.1], "rev-vdW-DF2": [-7.8, -3.8, -1.6], "optB88-vdW": [-9.7, -5.4, -2.9], "spread": [2.4, 1.6, 1.3]}, "notes_on_the_results": {"doubts": ["Its saddle is that of one stage of the reaction, and wasn't joined to the reactants and the product, so a higher one may lie on the way.", "The saddle relaxes back to a split H₂, whose energy is known only in r²SCAN+rVV10. The other methods' rates shift that by their median difference in 35 like losses on this face.", "This is of H₂'s binding. No bound state of the whole molecule was found.", "The layer is crowded, in that its weakest molecule gains 0.7 eV less than a lone one in r²SCAN+rVV10. Any one molecule's loss can relieve that, so a fast loss may only thin the layer."]}}}, "AlN": {"no_layer": "No layer was built, since by r²SCAN+rVV10 the whole molecule leaves within a second even at 100 °C, and no reaction that was found would leave a lasting product within an hour at 1 kPa and up to 400 °C."}}, "precursor_on_a_layer_with_one_molecule_missing": {"Mo(110)": {"note": "These take the layer as given, though r²SCAN+rVV10 doesn't show it to stay at 250 or 400 or 550 °C.", "cell": "1.54 nm², with 200 atoms in the slab and its layer, 2×2 k-points and a cutoff of 540 eV", "doubts": ["Some of these results are doubtful; see the notes after them."], "not_searched": ["The products of scission of its Mo–Cl bond didn't keep their bonds as DFT relaxed them."], "whole_molecule": {"held_by": "the charge that it has traded with the surface, with no bond or hydrogen bond, going by distances", "shortest_distances_Å": {"its Mo to an inhibitor's H": 3.21}, "height_of_its_Mo_above_the_undisturbed_layer's_highest_heavy_atom_Å": 1.0, "bader_charge_of_the_bound_molecule_e": -0.6, "binding_energy_eV": {"r²SCAN+rVV10": -1.08, "rev-vdW-DF2": -0.75, "optB88-vdW": -0.92, "spread": "0.33 eV (31%)"}, "vibrations": "estimated", "desorption": {"log10_prefactor_per_second_at_400_C": 16.4, "log10_rate_constant_per_second": {"r²SCAN+rVV10": [7.4, 9.4, 10.7], "rev-vdW-DF2": [10.6, 11.9, 12.7], "optB88-vdW": [8.9, 10.6, 11.6], "spread": [3.2, 2.5, 2.0]}}}, "notes_on_the_results": {"doubts": ["The whole precursor binds more strongly once it has entered between the inhibitors, which is listed as a reaction.", "The bound precursor is partly or wholly an ion, with no bond to the face or the layer. Such ions repel, so this binding holds only for about one to a cell, and doesn't show that they would fill the sites. No hybrid checked that transfer of charge, which semilocal functionals tend to overstate."]}}}, "comparison": {"about": "These are calculated steps on ideal slabs, and no forecast of whether or where a film grows, even where the methods agree. A rule that we built on such steps called 22 of 50 published cases of selective deposition rightly (44%), where always saying “no selectivity” gets 25. What follows comes from the same states as the rates above. The precursor's uptake is how often an empty site gains it for at least a second. Where the bound molecule stays that long, every collision is assumed to count, less any that a calculated saddle before that state turns back. Otherwise it's the collisions times the chance of its likeliest reaction that leaves its central atom there. It has a range where a product can fall back or carry that atom off, or where the whole molecule, if it ignored its neighbours, would fill most sites but leaves within a second, as the further step that uses that state up takes a second or no time. Where r²SCAN+rVV10 has a by-product leave within that second, its calculated exit is the further step, and gives no range. By our own criterion the inhibitor stays where a lone molecule takes the layer's form within 100 s at 100 Pa, and then can't return to the gas within a second. A form that loses an H to a metal, or an acidic one to a bare metallic nitride's N or a metal's adsorbed O (whose hop to the metal is assumed), stays instead unless it's over 0.2 eV uphill in free energy, with that H adsorbed or gone as H₂ at 0.1 Pa, and always where we lack the H's energy. The layer is then taken to be complete, unless heat removes one of its molecules, or takes one over the top of a scission on a metal (other than a β hydrogen's), within a second, which may only thin it, and the precursor then has no rate. Nor has it where a form that wouldn't last crosses such a top, or loses one of two fragments other than H, sooner than it returns to the gas. Otherwise, where no form stays the surface is taken to be clean, though a few molecules may still break there, and where only another form does, whose layer wasn't calculated, the precursor has no rate. A layer is full by our own cut-off on what a further molecule gains, and a missing molecule's site is as it was before the inhibitor came. Further bonds, cross-links and reactions of a molecule's leftover ligands are left out, and only a few sorts of loss were searched. A form that has given off a by-product is assumed not to return, though on a hydroxylated oxide it might, by taking a neighbouring OH's proton.", "the_inhibitor's_fate": {"Mo(110)": {"r²SCAN+rVV10": ["thins or decomposes", "thins or decomposes", "thins or decomposes"], "rev-vdW-DF2": ["thins or decomposes", "thins or decomposes", "thins or decomposes"], "optB88-vdW": ["thins or decomposes", "thins or decomposes", "thins or decomposes"]}, "AlN": {"r²SCAN+rVV10": ["reacts too slowly to stay", "reacts too slowly to stay", "reacts too slowly to stay"], "rev-vdW-DF2": ["reacts too slowly to stay", "reacts too slowly to stay", "reacts too slowly to stay"], "optB88-vdW": ["reacts too slowly to stay", "reacts too slowly to stay", "reacts too slowly to stay"], "HSE06-D3(BJ)": ["reacts too slowly to stay", "reacts too slowly to stay", "reacts too slowly to stay"]}}, "log10_of_the_precursor's_uptake_on_Mo(110)_over_that_on_AlN": {"without the inhibitor": {"r²SCAN+rVV10": ["2.1 to 5.4", "2.9 to 5.5", "3.4 to 5.5"], "rev-vdW-DF2": ["3.9 to 7.1", "4.4 to 6.8", "4.6 to 6.6"], "optB88-vdW": ["3.0 to 6.0", "3.7 to 5.9", "4.0 to 5.9"], "spread": [1.8, 1.5, 1.2]}}, "at_400_C": {"without the inhibitor": "By r²SCAN+rVV10, on Mo(110) the precursor binds by 5.1 eV and stays, and is assumed to be taken up at every collision, which is an upper limit, as any barrier on its way in is left out. On Mo(110) its bound state already has a bond far longer than in the gas, and so is partly reacted. On AlN the precursor is taken up by reacting (N–H* + MoO₂Cl₂ → N–MoO₂Cl* + HCl), at about 10^-1 s⁻¹, or at about 10^1 s⁻¹ if the product of another path (N–H* + MoO₂Cl₂ → N–MoOCl₂(OH)*), which can fall back, is used up at once. On AlN part of that reaction's way has no calculated top, so the rate may be too high. On AlN that reaction may have an easier way than the one that is given, so the rate may be too low. Its calculated uptake is at least tenfold faster on Mo(110) by all 3 methods."}}, "run_times": {"about": "Measured hours of all the calculations that this pair draws on, most of which other records share. A card is a GPU.", "programs": ["dft", "dft", "PET-MAD-S 1.6.0", "dft-python", "simple-dftd3 1.7"], "r²SCAN+rVV10": {"core_hours": 1904.25, "card_hours": 0.24}, "rev-vdW-DF2": {"core_hours": 262.66}, "optB88-vdW": {"core_hours": 296.41}, "HSE06-D3(BJ)": {"core_hours": 1.04, "card_hours": 0.09}, "ωB97M-V": {"core_hours": 5.07, "card_hours": 0.12}, "searches, and other runs": {"core_hours": 754.93, "card_hours": 0.23}}}